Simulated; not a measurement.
{"formula": "RuIrO4", "space_group": "Cmmm", "property": "phonon-limited electrical resistivity", "method": {"name": "An attempt at harmonic phonons and their coupling to each spin's electrons by linear response in PBEsol, without spin–orbit coupling", "program": "dft", "known_error": "It leaves out magnons and disorder of the spins, and in our tests it gave 0.24 to 0.79 times the measured resistivities of seven magnets that are ordered at 300 K, and Fe's current a polarisation of 21%, against 77% measured in a film (arXiv:2412.20531)."}, "notes": ["It's in PBEsol since the DFT code's linear response in r²SCAN doesn't take magnets.", "The remaining notes are on the crystal's structure and ground state.", "Without a U, r²SCAN can turn an insulating oxide or halide with moments into a metal.", "The magnetic orders were compared without spin–orbit coupling, which is strong on Ru, and can change which is lowest.", "r²SCAN can give a metal moments that are too large, or that the real one lacks, and can choose the wrong order."], "values": {"resistivity_300K_microohm_cm": null}, "structure": {"cell": {"a": 6.348, "b": 6.344, "c": 3.137}, "sites": [["Ru", "2a", 0, 0, 0], ["Ir", "2c", 0.5, 0, 0.5], ["O", "4h", 0.1919, 0, 0.5], ["O", "4i", 0, 0.307, 0]], "relaxed_in": "r²SCAN", "starting_structure": "a calculated one from the Open Quantum Materials Database"}, "ground_state": {"method": "r²SCAN", "program": "dft", "energy_above_hull_meV_per_atom": 0, "magnetic_order": "antiferromagnetic"}, "notes_on_the_results": {"notes": ["No value is given. PBEsol loses its moments, so the response would be of another state than the ground state's. Either state may be the real one."]}, "run_times": {"this_property": ["PBEsol single point, 2 runs (12 atoms): 8 s (72 k-points, spin-polarised) and 18 s (672 k-points) on 4 vCPUs (AMD EPYC).", "PBEsol single point (12 atoms, 672 k-points, spin-polarised): 15 s on 16 vCPUs (AMD EPYC).", "PBEsol relaxation (12 atoms, 288 k-points, 6 steps): 12 s on 16 vCPUs (AMD EPYC).", "Together these used 8.9 vCPU-minutes."]}}